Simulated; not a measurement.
{"formula": "ReTeS", "space_group": "F-43m", "property": "electric field gradients and quadrupole couplings", "method": {"name": "r²SCAN", "program": "dft", "known_error": "In our tests on 74 crystals, 83 quadrupole couplings of various elements lay typically 10% from the measured ones, and within 25% four times in five, though small ones can be far off."}, "notes": ["The gradients are for atoms at rest. Vzz is the tensor's principal value of largest size. A coupling is the size of eQVzz/h, for the isotope's tabulated quadrupole moment Q (Stone, IAEA, INDC(NDS)-0833, 2021). The gradients are calculated with harder PAW data than usual, which can change the gradients at elements other than Re by about a tenth.", "Spin–orbit coupling is left out, which can move the gradients at and beside Re and Te. In our tests it moved some heavy elements' by next to nothing, and Bi's in Bi₂Se₃ by over half.", "The remaining notes are on the crystal's structure and ground state.", "With spin–orbit coupling a gap in r²SCAN is usually too narrow, so it needn't be nearer the real one than the gap without."], "caution": "The crystal's structure or ground state is in some doubt; see the notes after the results.", "values": {"sites": {"Re": {"Vzz_1e21_V_per_m2": -3.11, "asymmetry": 0.0, "Vzz_axis": "along ⟨111⟩", "isotope": "187Re", "quadrupole_coupling_size_MHz": 146, "highest_NQR_line_MHz": 43.7}, "Te": {"Vzz_1e21_V_per_m2": -16.8, "asymmetry": 0.0}, "S": {"Vzz_1e21_V_per_m2": -7.18, "asymmetry": 0.0, "isotope": "33S", "quadrupole_coupling_size_MHz": 12.1, "highest_NQR_line_MHz": 6.03}}}, "structure": {"cell": {"a": 10.136}, "sites": [["Re", "16e", 0.0973, 0.0973, 0.0973], ["Te", "16e", 0.3723, 0.3723, 0.3723], ["S", "16e", 0.8716, 0.8716, 0.8716]], "relaxed_in": "r²SCAN", "starting_structure": "a measured one from the Crystallography Open Database"}, "ground_state": {"method": "r²SCAN", "program": "dft", "energy_above_hull_meV_per_atom": 0, "magnetic_order": "none"}, "notes_on_the_results": {"notes": ["Among the atoms of Re, Vzz lies along 4 different directions.", "By Löwdin's projections, Re's d orbitals hold 5.99 electrons, and dxy + dx²−y² − (dxz + dyz)/2 − dz² is −0.08, with z along the axis of Vzz. These counts move charge from anions to cations, so they compare only between sites with like neighbours, and to about 0.03 electron. A positive imbalance makes Vzz more positive, but uneven p orbitals, which aren't counted, often outweigh it.", "The remaining notes are on the crystal's structure and ground state.", "In r²SCAN, a gap as narrow as this crystal's is often half the real one, or less."]}, "run_times": {"this_property": ["r²SCAN single point with electric field gradients (12 atoms, 6×6×6 k-mesh, 800 eV cutoff): 28 s on 4 vCPUs (AMD EPYC).", "r²SCAN single point (12 atoms, 6×6×6 k-mesh): 13 s on 4 vCPUs (AMD EPYC).", "Together these used 2.7 vCPU-minutes."]}}